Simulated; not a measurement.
{"formula": "La3GaO6", "space_group": "Cmc2_1", "property": "surface energy and band edges", "of": {"face": "(2 2 1)", "terminations": ["2 O, with O at 0.28 Å and LaGaO2 at 0.51 Å beneath it as cut", "O, with O at 0.27 Å and O at 0.47 Å beneath it as cut"]}, "method": {"name": "r²SCAN on a slab", "program": "dft"}, "notes": ["The cut breaks 13.7 La–O (2.34 to 2.75 Å) and 1.0 Ga–O (1.88 Å) bonds per nm², for the two new faces together.", "The slab's two sides differ, so its energy and stress are their means, and any pair of numbers is in the order of the terminations.", "The slab is bare and stoichiometric. A learned potential (PET-OMat) chose its cut.", "The remaining notes are on the crystal's structure and ground state.", "The gap in r²SCAN is typically 20 to 30% too narrow, by our tests."], "caution": "Some of these results are doubtful; see the notes after them.", "structure": {"cell": {"a": 9.404, "b": 11.829, "c": 5.684}, "sites": [["La", "4a", 0, 0.1053, 0], ["La", "8b", 0.1937, 0.3929, 0.0375], ["Ga", "4a", 0, 0.3085, 0.5752], ["O", "4a", 0, 0.286, 0.2537], ["O", "4a", 0, 0.4547, 0.6992], ["O", "8b", 0.1516, 0.2402, 0.7365], ["O", "8b", 0.159, 0.0114, 0.2719]], "relaxed_in": "r²SCAN", "starting_structure": "a calculated one from the Materials Project", "slab": {"atoms": 120, "thickness_A": 18.5, "surface_cell": {"a": 7.56, "b": 13.65, "gamma": 82.8}}}, "values": {"mean_surface_energy_J_per_m2": null, "ionisation_energy_eV": null, "electron_affinity_eV": null}, "ground_state": {"method": "r²SCAN", "program": "dft", "energy_above_hull_meV_per_atom": 0, "magnetic_order": "none"}, "notes_on_the_results": {"notes": ["As cut, the slab has an electric field inside, from a polar cut or from charge that passes between its sides, and it wasn't relaxed. Another termination of this face needn't have one. Such a field tilts a slab's levels, and makes its energy depend on its thickness. So its figures are unreliable, and none is given as a value."], "on_the_method": {"known_error": "None applies, since it gives no value."}}, "run_times": {"this_property": ["The learned potential PET-OMat, first guess at the structure, which DFT may not use (20 atoms): 6 s on 4 vCPUs (AMD EPYC).", "The learned potential PET-OMat, screening and relaxations of candidate slabs, 4 runs (at most 128 atoms): from 86 s (1 face) to 7.8 min (13 faces) on 16 vCPUs, summing to 14 min.", "r²SCAN relaxation in a fixed cell, 4 runs (cell with vacuum): from 27 s (40 atoms, 9 k-points, 5 steps) to 3.1 min (120 atoms, 4 k-points, 8 steps) on 16 vCPUs (AMD EPYC), summing to 6.0 min.", "r²SCAN single point, 11 runs: from 18 s (40 atoms, 12 k-points, cell with vacuum) to 9.4 min (120 atoms, 30 k-points, cell with vacuum) on 16 vCPUs (AMD EPYC), summing to 31 min.", "r²SCAN single point, 5 runs: from 14 s (20 atoms, 48 k-points) to 44 s (40 atoms, 30 k-points) on 4 vCPUs (AMD EPYC), summing to 2.5 min.", "r²SCAN single point with band energies, 2 runs (cell with vacuum): 81 s (60 atoms, 12 k-points, bands at 22 k-points) and 3.7 min (120 atoms, 6 k-points, bands at 14 k-points) on 16 vCPUs (AMD EPYC).", "r²SCAN single point with band energies, 2 runs (20 atoms, bands at 1 k-point): 7 s (16 k-points) and 16 s (36 k-points) on 4 vCPUs (AMD EPYC).", "HSE06 single point with band energies (20 atoms, 16 k-points, bands at 1 k-point): 31 s on 16 vCPUs (AMD EPYC).", "HSE06 single point (40 atoms, 6 k-points, cell with vacuum): 12 min on 16 vCPUs (AMD EPYC).", "HSE06 single point (80 atoms, 4 k-points, cell with vacuum): 65 min on 32 vCPUs (AMD EPYC).", "Together these used 53 vCPU-hours.", "These runs were for 4 cuts of its faces together."]}}